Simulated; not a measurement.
{"material": "amorphous SiO₂/largely crystalline HfO₂ with an oxide layer of 50% In and 50% U", "family": "dipole layers between amorphous silica and largely crystalline hafnia", "design": {"dopant": "U", "codopant": "In", "share": 50}, "added_cations_1e14_per_cm2": {"In": 3.63, "U": 3.63}, "method": "Learned potentials made this structure. NEP89 quenched the two films, and PET-MAD relaxed them, and then, with every mass set to 25 u, melted the middle of the stack at 5000 K, held it at 3200 K for 4.5 ps, cooled it to 1400 K in 9 ps and then to 100 K, and relaxed it. r²SCAN at 500 eV (PAW, Γ point, dipole correction) then relaxed it for up to 12 steps, towards 0.12 eV/Å. Atoms tagged 0 stayed where the potentials put them, and those tagged 2 moved as one body. The undoped stacks' and crystalline oxides' values were calculated beforehand in the DFT code, with the same PAW files. A threshold shift is the vacuum step of a blank, which is the same stack with a layer of HfO₂, less this stack's.", "check_against_measurements": "This method missed its check: for six elements, differences between mean shifts were 0.32 V off, where 0.25 was allowed and predicting no change gives 0.44. That supports a large change's direction, and not its size. The other quantities are unchecked. No measured shift was compared for In. No measured shift was compared for U.", "limits": "There is no silicon channel, gate metal or fixed charge, and the layer was put at the interface by hand. The potentials have no explicit long-range electrostatics. PET-MAD's energies favour large dipoles more than r²SCAN's do, so it probably exaggerates differences between layers. The slab's free faces can set its gap. The melt's height is fixed by an assumed volume for each oxide, which the added thickness mostly repeats.", "note": "This is one small glass. Its step scatters from glass to glass by 0.6 to 1.2 V, depending on the layer, so only the mean of many is a prediction. A state's shares are as the DFT code divides it among the atoms, and another division would give other shares.", "zero_of_the_shifts": "The blank only adds HfO₂ to HfO₂, which should shift nothing, yet its vacuum step lies 0.26 ± 0.05 V from that of the stack with no layer, for an unknown cause. So the zero of these shifts is unsure by about that much, and those from the blank were mostly more negative than the measured ones. This layer's mean shift is negative from the blank and positive from the stack with no layer, so the calculation doesn't show which way it moves a threshold.", "threshold_shift_of_all_cells_V": {"mean": -0.14, "standard_error": 0.062, "cells": 125, "mean_from_the_stack_with_no_layer": 0.115}, "r2SCAN": {"vacuum_step_hafnia_less_silica_eV": -1.35, "slab_gap_eV": 1.0, "highest_filled_state_shares": {"O": 0.94, "Si": 0.0, "Hf": 0.05, "In": 0.0, "U": 0.0}, "lowest_empty_state_shares": {"O": 0.11, "Si": 0.0, "Hf": 0.0, "In": 0.0, "U": 0.88}, "threshold_shift_V": -0.045, "largest_force_left_eV_per_angstrom": 1.541, "dopants": {"In": {"effective_coordination_number": 4.79, "oxygen_bond_angstrom": 2.142, "share_of_its_oxygens_on_Si": 0.47, "share_of_its_oxygens_on_Hf": 0.37}, "U": {"effective_coordination_number": 4.98, "oxygen_bond_angstrom": 2.055, "share_of_its_oxygens_on_Si": 0.41, "share_of_its_oxygens_on_Hf": 0.5}}, "Si_O_Si_bridges": 40, "oxygens_on_one_Si": 16, "O_O_bonds": 0}, "structure_from_the_learned_potentials": {"cell_angstrom": [10.5, 10.5, 30.0], "elements": "O O Si O Si O O O O O Si Si O O O O O O O Si O O Si O O O O O Si O O O O Si O Si O Si O O Si O O O Si O O O Si O Si Si Si Si Si O O O O O O O O O Si Si Si Si O Si O Si O O O Hf O O O O O O O Hf Hf O O O O O Hf Hf O O O O O O Hf Hf O O Hf O Hf O O Hf Hf O Hf Hf O O Hf O Hf O O Hf O O O O O O Hf O Hf O O Hf O O O Hf O Hf Hf O O Hf Hf O In U O O O O O In O U O O U In O O In O O O U O O O O O", "tags": "11101100100001111100010011001010101110101001101101000000001100000111111121221212111222211121221111211111122112211222122221212222112211121122211211111111111111111111111111", "positions_angstrom": [[0.355, 3.471, 12.069], [10.254, 4.005, 9.486], [1.945, 0.587, 9.583], [2.556, 7.418, 8.813], [8.723, 10.496, 13.68], [9.127, 1.064, 18.814], [2.048, 0.667, 7.986], [3.734, 3.728, 6.052], [1.413, 9.591, 9.963], [0.396, 8.59, 7.768], [4.088, 7.032, 8.463], [5.14, 9.681, 6.934], [4.251, 5.845, 7.375], [2.371, 0.078, 12.8], [1.272, 9.246, 14.62], [5.035, 9.098, 19.21], [0.249, 7.203, 9.921], [3.965, 5.446, 12.265], [7.866, 5.01, 7.664], [4.957, 4.532, 6.737], [5.914, 10.472, 8.135], [8.32, 10.476, 9.257], [1.022, 4.642, 8.626], [4.654, 8.32, 7.673], [6.589, 1.374, 10.608], [6.361, 9.267, 10.448], [7.579, 8.41, 7.964], [7.849, 2.363, 8.403], [1.197, 0.259, 13.972], [9.134, 9.117, 5.892], [10.228, 0.615, 13.35], [1.551, 3.405, 7.714], [7.312, 4.358, 10.057], [1.189, 8.236, 9.117], [7.643, 10.363, 12.493], [10.45, 6.84, 11.451], [3.987, 7.906, 11.84], [7.139, 3.821, 8.483], [3.325, 2.525, 12.367], [9.204, 5.132, 5.52], [10.415, 2.852, 10.631], [6.347, 9.361, 5.858], [3.873, 10.435, 6.261], [2.15, 4.914, 9.737], [6.35, 0.042, 11.516], [7.524, 7.031, 5.777], [6.423, 6.235, 11.645], [1.027, 1.77, 10.157], [2.306, 0.413, 6.402], [3.35, 0.723, 10.372], [7.704, 5.474, 6.115], [7.001, 9.549, 8.958], [0.225, 5.644, 5.908], [2.143, 3.384, 6.172], [7.676, 8.526, 6.339], [5.615, 3.677, 7.954], [6.231, 4.824, 5.708], [2.024, 1.841, 5.669], [4.819, 6.564, 9.795], [9.053, 2.032, 10.788], [0.423, 7.21, 5.452], [0.58, 5.734, 7.502], [1.295, 9.807, 5.737], [1.266, 4.502, 5.344], [0.193, 8.676, 6.177], [4.845, 6.516, 11.424], [7.651, 5.191, 11.45], [7.969, 1.477, 9.752], [8.997, 6.19, 11.473], [7.35, 6.416, 15.226], [8.913, 6.1, 14.823], [3.535, 1.009, 11.969], [9.18, 6.992, 22.822], [4.969, 0.286, 12.331], [7.431, 9.745, 24.595], [5.684, 8.456, 24.216], [2.22, 0.324, 18.944], [2.185, 4.472, 22.632], [9.891, 10.226, 16.524], [3.935, 2.062, 24.654], [0.309, 5.734, 20.973], [3.778, 0.542, 21.09], [6.755, 5.212, 16.174], [9.187, 3.214, 24.22], [0.432, 0.628, 23.121], [5.689, 4.464, 22.635], [0.436, 2.062, 24.649], [4.377, 10.066, 16.746], [4.406, 7.225, 16.949], [0.623, 3.218, 20.41], [9.182, 8.457, 24.214], [9.277, 4.261, 20.538], [3.928, 9.746, 24.59], [7.432, 7.305, 24.642], [3.984, 5.429, 21.028], [3.279, 3.198, 20.191], [5.268, 4.551, 18.715], [1.757, 4.932, 18.238], [7.432, 5.873, 23.116], [8.549, 7.21, 19.592], [0.976, 2.284, 17.665], [6.165, 6.579, 14.149], [5.641, 10.426, 20.487], [7.453, 7.847, 16.05], [2.043, 1.686, 20.432], [3.93, 7.307, 24.642], [3.933, 4.502, 24.587], [2.105, 4.995, 20.274], [2.464, 6.666, 17.388], [0.428, 9.748, 24.586], [3.931, 5.876, 23.116], [9.096, 10.322, 20.418], [7.905, 5.979, 21.006], [7.437, 2.06, 24.657], [3.933, 0.628, 23.128], [0.434, 4.503, 24.583], [5.878, 8.49, 17.532], [5.686, 9.715, 22.637], [2.183, 6.995, 22.818], [5.687, 3.211, 24.222], [2.186, 1.743, 22.833], [9.563, 7.607, 17.697], [5.682, 6.989, 22.825], [5.47, 1.692, 19.523], [2.18, 9.718, 22.632], [9.185, 4.468, 22.632], [2.186, 3.214, 24.218], [5.686, 1.739, 22.84], [7.116, 4.722, 18.123], [3.143, 4.984, 16.167], [9.183, 1.743, 22.836], [7.434, 0.626, 23.129], [0.501, 0.448, 21.011], [9.076, 8.98, 14.207], [8.079, 0.924, 14.843], [2.182, 8.459, 24.211], [10.272, 8.601, 19.948], [5.258, 3.764, 20.468], [0.432, 5.878, 23.11], [7.437, 4.501, 24.59], [9.177, 9.718, 22.635], [1.682, 8.902, 19.644], [2.543, 0.189, 16.903], [0.433, 7.307, 24.638], [2.382, 4.249, 11.692], [8.623, 1.25, 16.849], [3.315, 7.396, 14.421], [6.965, 10.408, 17.326], [0.95, 6.856, 15.964], [7.952, 4.19, 12.688], [3.449, 2.051, 16.933], [5.361, 1.44, 17.473], [7.659, 8.966, 19.979], [2.246, 7.943, 13.011], [7.162, 2.698, 17.225], [6.918, 6.856, 18.439], [9.819, 8.079, 15.889], [9.601, 4.104, 13.901], [1.686, 1.192, 15.197], [1.838, 8.753, 17.633], [4.643, 5.83, 15.191], [1.234, 4.185, 14.624], [7.359, 3.628, 20.072], [9.03, 5.189, 18.768], [1.49, 3.403, 16.318], [2.384, 7.064, 19.484], [7.444, 0.732, 21.101], [9.737, 2.998, 15.753], [1.151, 6.045, 12.259], [0.381, 8.279, 12.221]]}, "structure_after_r2SCAN": {"cell_angstrom": [10.5, 10.5, 30.0], "elements": "O O Si O Si O O O O O Si Si O O O O O O O Si O O Si O O O O O Si O O O O Si O Si O Si O O Si O O O Si O O O Si O Si Si Si Si Si O O O O O O O O O Si Si Si Si O Si O Si O O O Hf O O O O O O O Hf Hf O O O O O Hf Hf O O O O O O Hf Hf O O Hf O Hf O O Hf Hf O Hf Hf O O Hf O Hf O O Hf O O O O O O Hf O Hf O O Hf O O O Hf O Hf Hf O O Hf Hf O In U O O O O O In O U O O U In O O In O O O U O O O O O", "tags": "11101100100001111100010011001010101110101001101101000000001100000111111121221212111222211121221111211111122112211222122221212222112211121122211211111111111111111111111111", "positions_angstrom": [[0.352, 3.451, 12.048], [10.254, 3.999, 9.472], [1.945, 0.579, 9.571], [2.556, 7.418, 8.813], [8.732, 10.436, 13.422], [8.782, 1.238, 18.477], [2.048, 0.667, 7.986], [3.734, 3.728, 6.052], [1.428, 9.587, 9.968], [0.396, 8.59, 7.768], [4.088, 7.032, 8.463], [5.14, 9.681, 6.934], [4.251, 5.845, 7.375], [2.338, 0.135, 12.601], [1.328, 9.599, 14.624], [4.857, 9.132, 18.806], [0.239, 7.232, 9.95], [4.079, 5.427, 12.442], [7.866, 5.01, 7.664], [4.957, 4.532, 6.737], [5.914, 10.472, 8.135], [8.31, 10.466, 9.297], [1.022, 4.642, 8.626], [4.654, 8.32, 7.673], [6.547, 1.357, 10.573], [6.262, 9.222, 10.383], [7.579, 8.41, 7.964], [7.849, 2.363, 8.403], [1.15, 0.454, 13.674], [9.134, 9.117, 5.892], [10.184, 0.593, 13.013], [1.551, 3.405, 7.714], [7.294, 4.366, 10.044], [1.189, 8.236, 9.117], [7.64, 10.21, 12.29], [10.492, 6.78, 11.457], [3.811, 7.811, 11.847], [7.139, 3.821, 8.483], [3.393, 2.543, 12.333], [9.204, 5.132, 5.52], [10.405, 2.839, 10.613], [6.347, 9.361, 5.858], [3.873, 10.435, 6.261], [2.149, 4.91, 9.747], [6.295, -0.003, 11.434], [7.524, 7.031, 5.777], [6.424, 6.291, 11.591], [1.001, 1.736, 10.159], [2.306, 0.413, 6.402], [3.39, 0.788, 10.273], [7.704, 5.474, 6.115], [7.001, 9.549, 8.958], [0.225, 5.644, 5.908], [2.143, 3.384, 6.172], [7.676, 8.526, 6.339], [5.615, 3.677, 7.954], [6.231, 4.824, 5.708], [2.024, 1.841, 5.669], [4.761, 6.522, 9.82], [9.015, 2.062, 10.786], [0.423, 7.21, 5.452], [0.58, 5.734, 7.502], [1.295, 9.807, 5.737], [1.266, 4.502, 5.344], [0.193, 8.676, 6.177], [4.826, 6.539, 11.439], [7.62, 5.206, 11.417], [7.948, 1.478, 9.752], [9.044, 6.108, 11.496], [7.406, 6.565, 14.965], [8.953, 6.177, 14.59], [3.561, 1.031, 11.87], [8.749, 7.06, 22.254], [4.95, 0.265, 12.288], [7.0, 9.812, 24.028], [5.252, 8.524, 23.648], [1.964, 0.11, 18.443], [1.754, 4.54, 22.065], [9.831, 10.128, 16.444], [3.504, 2.13, 24.087], [-0.178, 5.839, 20.329], [3.263, 0.611, 20.527], [6.683, 5.247, 15.664], [8.756, 3.281, 23.652], [0.001, 0.696, 22.554], [5.258, 4.532, 22.068], [0.005, 2.13, 24.081], [4.004, 10.26, 16.246], [4.478, 7.234, 16.708], [0.246, 3.319, 19.927], [8.75, 8.524, 23.647], [8.836, 4.093, 20.069], [3.497, 9.814, 24.022], [7.001, 7.372, 24.075], [3.579, 5.476, 20.488], [2.862, 3.245, 19.678], [4.94, 4.598, 18.194], [1.597, 5.009, 17.67], [7.001, 5.941, 22.548], [8.652, 6.942, 19.128], [0.983, 2.232, 17.587], [6.242, 7.067, 13.982], [5.139, 10.577, 19.989], [7.686, 7.873, 15.958], [1.553, 1.75, 19.62], [3.499, 7.374, 24.074], [3.501, 4.569, 24.02], [1.72, 5.022, 19.786], [2.566, 6.752, 16.886], [-0.003, 9.815, 24.019], [3.5, 5.943, 22.548], [8.774, 10.224, 19.886], [7.566, 5.962, 20.447], [7.006, 2.128, 24.089], [3.502, 0.696, 22.56], [0.003, 4.571, 24.016], [6.064, 8.382, 17.422], [5.255, 9.782, 22.07], [1.752, 7.062, 22.25], [5.256, 3.278, 23.655], [1.754, 1.81, 22.266], [9.973, 7.155, 17.3], [5.251, 7.056, 22.258], [5.041, 1.78, 18.985], [1.749, 9.786, 22.064], [8.754, 4.535, 22.065], [1.754, 3.282, 23.65], [5.255, 1.807, 22.273], [6.822, 4.621, 17.652], [3.172, 5.042, 15.658], [8.752, 1.81, 22.268], [7.003, 0.693, 22.561], [0.079, 0.559, 20.438], [9.152, 8.98, 14.034], [8.03, 0.883, 14.521], [1.75, 8.526, 23.644], [10.116, 8.557, 19.626], [4.832, 3.815, 19.935], [0.001, 5.945, 22.543], [7.006, 4.568, 24.023], [8.746, 9.785, 22.068], [1.504, 8.834, 19.277], [2.152, 0.086, 16.432], [0.002, 7.375, 24.07], [2.402, 4.232, 11.688], [8.417, 1.291, 16.509], [3.568, 7.713, 14.386], [6.795, 10.435, 16.892], [1.262, 7.078, 14.969], [7.796, 4.203, 12.672], [3.283, 2.291, 16.511], [5.137, 1.39, 16.952], [7.714, 8.806, 18.885], [2.186, 7.84, 13.238], [6.799, 2.697, 16.706], [6.872, 6.647, 18.02], [9.937, 8.14, 15.685], [9.45, 4.102, 13.829], [1.503, 1.508, 14.835], [1.635, 8.632, 17.112], [4.763, 5.779, 14.644], [0.9, 4.3, 14.586], [6.941, 3.564, 19.604], [8.776, 4.961, 18.275], [1.658, 3.44, 16.136], [2.214, 7.042, 18.971], [7.05, 0.516, 20.5], [9.456, 2.86, 15.675], [1.246, 6.014, 12.21], [0.399, 8.172, 12.348]]}, "run_times": ["melt and quench of 2 cells with the learned potential PET-MAD, 64 runs (170 atoms): 2,720 to 5,560 s each on 4 vCPUs (AMD EPYC, Intel Xeon).", "r²SCAN relaxation, 128 runs (170 atoms): 458 to 3,159 s each on 16 vCPUs (AMD EPYC, Intel Xeon).", "HSE06 single point, 4 runs (170 atoms): 828 to 1,350 s each on 16 vCPUs (AMD EPYC, Intel Xeon)."]}